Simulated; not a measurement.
{"formula": "La2IrAg", "space_group": "Pnma", "property": "electric field gradients and quadrupole couplings", "method": {"name": "r²SCAN", "program": "dft", "known_error": "These runs use's own PAW data, which differ from the ground state's."}, "notes": ["The gradients are for atoms at rest. Vzz is the tensor's principal value of largest size. A coupling is the size of eQVzz/h, for the isotope's tabulated quadrupole moment Q (Stone, IAEA, INDC(NDS)-0833, 2021).", "Spin–orbit coupling is left out, which can move the gradients at and beside Ir. In our tests it moved some heavy elements' by next to nothing, and Bi's in Bi₂Se₃ by over half."], "caution": "Some of these results are doubtful; see the notes after them.", "structure": {"cell": {"a": 7.602, "b": 7.524, "c": 7.586}, "sites": [["La", "8d", 0.1769, 0.0034, 0.1801], ["Ir", "4c", 0.3897, 0.25, 0.3945], ["Ag", "4c", 0.5012, 0.25, 0.0033]], "relaxed_in": "r²SCAN", "starting_structure": "a calculated one from the Open Quantum Materials Database"}, "values": {"sites": {"La": {"Vzz_1e21_V_per_m2": 6.74, "asymmetry": 0.89, "isotope": "139La", "quadrupole_coupling_size_MHz": 33.6, "highest_NQR_line_MHz": 6.58}, "Ir": {"Vzz_1e21_V_per_m2": 13.1, "asymmetry": 0.86, "Vzz_axis": "along b", "isotope": "191Ir", "quadrupole_coupling_size_MHz": 259, "highest_NQR_line_MHz": 145}, "Ag": {"Vzz_1e21_V_per_m2": 2.66, "asymmetry": 0.23}}}, "ground_state": {"method": "r²SCAN", "program": "dft", "energy_above_hull_meV_per_atom": 48, "magnetic_order": "none"}, "notes_on_the_results": {"notes": ["By Löwdin's projections in the DFT code, Ir's d orbitals hold 8.15 electrons, and dxy + dx²−y² − (dxz + dyz)/2 − dz² is +0.04, with z along the axis of Vzz. These counts move charge from anions to cations, so they compare only between sites with like neighbours, and to about 0.03 electron. A positive imbalance makes Vzz more positive, but uneven p orbitals, which aren't counted, often outweigh it.", "The gradient at Ir is less sure than the known error says.", "At La and Ag, a coarser mesh of k-points may change the gradient by up to a quarter, or by 0.04 × 10²¹ V/m² where it is small.", "Where the asymmetry is near 1, Vzz's sign and axis say little.", "The remaining notes are on the crystal's structure and ground state.", "The crystal lies 48 meV per atom above another structure of this formula, one built by analogy with a form of La₂CoAg, in space group P2_1/m."]}, "run_times": {"this_property": ["r²SCAN single point with electric field gradients (16 atoms, 432 k-points): 1.9 min on 4 vCPUs (Intel Xeon).", "r²SCAN single point with electric field gradients on a coarser k-mesh as a check (16 atoms, 200 k-points): 2.7 min on 4 vCPUs (Intel Xeon).", "r²SCAN single point (16 atoms, 200 k-points): 15 s on 16 vCPUs (AMD EPYC).", "Together these used 22 vCPU-minutes."]}}